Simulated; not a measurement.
{"formula": "GdAg2Si2", "space_group": "I4/mmm", "property": "orbital make-up of the electronic states", "method": {"name": "r²SCAN, with Löwdin's projections of the states", "program": "our DFT code", "known_error": "In our tests on 61 crystals, our DFT code and VASP agreed within 0.05 eV on a centre and 1 point on a share nine times in ten, but another choice of orbitals often changes a share by 10 to 60% of itself, and typically moves a centre by 0.1 eV, or by 0.3 for an early metal's d and 0.7 for a metal's p."}, "notes": ["Our DFT code projects the states on free atoms' orbitals, made orthogonal by Löwdin's method, and our own script averages over energy, so counts and shares are approximate.", "A shell's centre is the mean energy of the middle 80% of its filled states, over all its element's atoms, and its marks are the means around their 10% and 90% points. Its count includes its share of the bonds, so a formally empty shell has one too.", "r²SCAN puts Gd's filled 4f states about 3 eV too high, and its empty ones too low.", "Energies are from the Fermi level, and states are counted down to −12 eV, or −17 for Gd 5d and Si 3p. A shell may have gaps between its marks, so its centre is a mean and needn't be a level. Weight in a distant band can pull a mark far out, and the centre too.", "Densities of states are of both spins, and are converged to about 5%, except beside narrow peaks and in dips. Those at the Fermi level are averaged over about 0.1 eV, so beside a steep edge they take in its tail.", "The rest of the states lies in shells that aren't named, such as most elements' outer s, or in no orbital, as between the atoms. Most metals' empty p shells aren't projected on, so their neighbours' counts and shares take in part of that weight.", "The d shell of Gd is wide enough to take in part of the neighbours' states, so its weight in the filled states and at the Fermi level can be too high.", "These states are calculated without spin–orbit coupling, which would split Gd 4f.", "The remaining notes are on the crystal's structure and ground state.", "r²SCAN can choose the wrong magnetic order in a metal."], "values": {"filled_shells": {"Gd 5d": {"electrons_per_atom": 2.2, "centre_eV": -2.85, "lower_mark_eV": -8.0, "upper_mark_eV": -0.5}, "Gd 4f": {"electrons_per_atom": 7.1, "centre_eV": -5.75, "lower_mark_eV": -5.9, "upper_mark_eV": -5.6}, "Ag 4d": {"electrons_per_atom": 9.7, "centre_eV": -5.79, "lower_mark_eV": -6.9, "upper_mark_eV": -4.3}, "Si 3p": {"electrons_per_atom": 3.2, "centre_eV": -3.59, "lower_mark_eV": -7.2, "upper_mark_eV": -1.1}}, "states_at_the_fermi_level_per_eV_per_atom": 0.2, "mean_states_per_eV_per_atom_in_ranges_from_the_fermi_level": {"−1.5 to 0 eV": 0.3, "−0.3 to 0 eV": 0.22, "0 to 0.3 eV": 0.2, "0 to 1.5 eV": 1.07}, "shares_at_the_fermi_level_percent": {"Si 3p": 39, "Gd 5d": 37, "Ag 4d": 9, "Gd 4f": 4, "the rest": 12}, "states_at_the_fermi_level_per_eV_per_atom_of_its_element": {"Gd 5d": 0.37, "Gd 4f": 0.039, "Ag 4d": 0.044, "Si 3p": 0.19}}, "structure": {"cell": {"a": 4.16, "c": 10.731}, "sites": [["Gd", "2a", 0, 0, 0], ["Ag", "4d", 0, 0.5, 0.25], ["Si", "4e", 0, 0, 0.3932]], "relaxed_in": "r²SCAN", "starting_structure": "a calculated one from the Materials Project"}, "ground_state": {"method": "r²SCAN", "program": "our DFT code", "energy_above_hull_meV_per_atom": 0, "magnetic_order": "antiferromagnetic"}, "notes_on_the_results": {"notes": ["Within 1.5 eV of the Fermi level the density of states, per eV and atom and averaged over about 0.1 eV, is highest (4.87) at +1.35 eV. It stays above half of that from +1.23 to +1.48 eV. Within 1.5 eV of the Fermi level it is lowest (0.20) at +0.15 eV."]}, "run_times": {"this_property": ["Our DFT code, r²SCAN single point with density of states (10 atoms, 405 k-points, 2,601-point k-mesh for the density of states, spin-polarised): 57 s on 16 vCPUs (AMD EPYC)."]}}